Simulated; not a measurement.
{"formula": "Sc2O3", "space_group": "R-3", "property": "electric field gradients and quadrupole couplings", "method": {"name": "r²SCAN", "program": "dft", "known_error": "In our tests on 74 crystals, 83 quadrupole couplings of various elements lay typically 10% from the measured ones, and within 25% four times in five, though small ones can be far off."}, "notes": ["The gradients are for atoms at rest. Vzz is the tensor's principal value of largest size. A coupling is the size of eQVzz/h, for the isotope's tabulated quadrupole moment Q (Stone, IAEA, INDC(NDS)-0833, 2021). A site's number counts its element's sites in the structure's order.", "The remaining notes are on the crystal's structure and ground state.", "The gap in r²SCAN is typically 20 to 30% too narrow, by our tests."], "caution": "The crystal's structure or ground state is in some doubt; see the notes after the results.", "values": {"sites": {"Sc1": {"Vzz_1e21_V_per_m2": -3.21, "asymmetry": 0.0, "Vzz_axis": "along c", "isotope": "45Sc", "quadrupole_coupling_size_MHz": 17.1, "highest_NQR_line_MHz": 3.66}, "Sc2": {"Vzz_1e21_V_per_m2": 2.84, "asymmetry": 0.0, "Vzz_axis": "along c", "isotope": "45Sc", "quadrupole_coupling_size_MHz": 15.1, "highest_NQR_line_MHz": 3.24}, "Sc3": {"Vzz_1e21_V_per_m2": 5.69, "asymmetry": 0.0, "Vzz_axis": "along c", "isotope": "45Sc", "quadrupole_coupling_size_MHz": 30.3, "highest_NQR_line_MHz": 6.48}, "O": {"Vzz_1e21_V_per_m2": -1.14, "asymmetry": 0.6, "isotope": "17O", "quadrupole_coupling_size_MHz": 0.708, "highest_NQR_line_MHz": 0.2}}}, "structure": {"cell": {"a": 5.385, "c": 14.69}, "sites": [["Sc", "3a", 0, 0, 0], ["Sc", "3b", 0, 0, 0.5], ["Sc", "6c", 0, 0, 0.2002], ["O", "18f", 0.0169, 0.3069, 0.0942]], "relaxed_in": "r²SCAN", "starting_structure": "a calculated one from the Alexandria database"}, "ground_state": {"method": "r²SCAN", "program": "dft", "energy_above_hull_meV_per_atom": 97, "magnetic_order": "none"}, "notes_on_the_results": {"notes": ["The remaining notes are on the crystal's structure and ground state.", "The crystal lies 97 meV per atom above another structure of this formula, a measured one (COD 4501808) in space group Ia-3."]}, "run_times": {"this_property": ["r²SCAN single point with electric field gradients (10 atoms, 7×7×7 k-mesh): 9 s on 4 vCPUs (AMD EPYC)."]}}